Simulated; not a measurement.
{"material": "amorphous SiO₂/largely crystalline HfO₂ with an oxide layer of 50% Dy and 50% Lu", "family": "dipole layers between amorphous silica and largely crystalline hafnia", "design": {"dopant": "Lu", "codopant": "Dy", "share": 50}, "added_cations_1e14_per_cm2": {"Dy": 3.63, "Lu": 3.63}, "method": "Learned potentials made this structure. NEP89 quenched the two films, and PET-MAD relaxed them, and then, with every mass set to 25 u, melted the middle of the stack at 5000 K, held it at 3200 K for 4.5 ps, cooled it to 1400 K in 9 ps and then to 100 K, and relaxed it. r²SCAN in our DFT code at 500 eV (PAW, Γ point, dipole correction) then relaxed it for up to 12 steps, towards 0.12 eV/Å. Atoms tagged 0 stayed where the potentials put them, and those tagged 2 moved as one body. The undoped stacks' and crystalline oxides' values were calculated beforehand in our DFT code, with the same PAW files. A threshold shift is the vacuum step of a blank, which is the same stack with a layer of HfO₂, less this stack's. The learned potential is poor for open 4f shells, so it melted Y in place of Dy, and only the DFT relaxation tells the two apart. There Dy is trivalent, with its 4f electrons held in the core, so their levels are left out of the gap.", "check_against_measurements": "This method missed its check: for six elements, differences between mean shifts were 0.32 V off, where 0.25 was allowed and predicting no change gives 0.44. That supports a large change's direction, and not its size. The other quantities are unchecked. Measured with Dy alone, in other stacks: about −0.25 V from a 1 nm cap, of which an unknown share reached the interface (Van Elshocht et al., Journal of Vacuum Science and Technology B 27, 209, 2009). No measured shift was compared for Lu.", "limits": "There is no silicon channel, gate metal or fixed charge, and the layer was put at the interface by hand. The potentials have no explicit long-range electrostatics. PET-MAD's energies favour large dipoles more than r²SCAN's do, so it probably exaggerates differences between layers. The slab's free faces can set its gap. The melt's height is fixed by an assumed volume for each oxide, which the added thickness mostly repeats.", "note": "This is one small glass. Its step scatters from glass to glass by 0.6 to 1.2 V, depending on the layer, so only the mean of many is a prediction. A state's shares are as our DFT code divides it among the atoms, and another division would give other shares.", "caution": "Some of these results are doubtful; see the notes after them.", "zero_of_the_shifts": "The blank only adds HfO₂ to HfO₂, which should shift nothing, yet its vacuum step lies 0.26 ± 0.05 V from that of the stack with no layer, for an unknown cause. So the zero of these shifts is unsure by about that much, and those from the blank were mostly more negative than the measured ones.", "threshold_shift_of_all_cells_V": {"mean": -0.386, "standard_error": 0.072, "cells": 128, "mean_from_the_stack_with_no_layer": -0.121}, "r2SCAN": {"vacuum_step_hafnia_less_silica_eV": -1.949, "slab_gap_eV": 3.661, "highest_filled_state_shares": {"O": 0.91, "Si": 0.02, "Hf": 0.0, "Dy": 0.0, "Lu": 0.07}, "lowest_empty_state_shares": {"O": 0.4, "Si": 0.0, "Hf": 0.6, "Dy": 0.0, "Lu": 0.0}, "threshold_shift_V": 0.566, "largest_force_left_eV_per_angstrom": 0.089, "dopants": {"Dy": {"effective_coordination_number": 6.1, "oxygen_bond_angstrom": 2.276, "share_of_its_oxygens_on_Si": 0.45, "share_of_its_oxygens_on_Hf": 0.59}, "Lu": {"effective_coordination_number": 4.87, "oxygen_bond_angstrom": 2.193, "share_of_its_oxygens_on_Si": 0.5, "share_of_its_oxygens_on_Hf": 0.5}}, "Si_O_Si_bridges": 40, "oxygens_on_one_Si": 16, "O_O_bonds": 0}, "structure_from_the_learned_potentials": {"cell_angstrom": [10.5, 10.5, 29.0], "elements": "O O O O O O O O Si O Si O O O Si O Si O O Si O Si O O Si Si Si O O O Si O O O Si O Si O O O Si O O O O O O O O Si Si Si Si O Si O O O O Si O O Si O Si O Si O O O Si Si Hf O O Hf Hf O O O O Hf O O O O O Hf O Hf O O O O Hf O O Hf O Hf O Hf O O O O O O Hf O O O O Hf Hf Hf O Hf O O Hf O O O Hf O Hf O O O Hf Hf O O Hf O Hf O O O Hf O Hf O O O Dy O O O Lu O Lu O O Dy O Lu O O Dy Dy Lu O", "tags": "00101010110110110010100000011110010101010110100010100010111100111010101121212222121221211112112121121212221122221211212211212212212211211112121111111111111111111111", "positions_angstrom": [[5.346, 7.885, 5.566], [6.791, 5.822, 5.967], [8.566, 9.727, 10.126], [0.037, 2.566, 6.782], [9.362, 7.183, 10.568], [3.437, 4.273, 8.201], [6.423, 5.279, 12.554], [1.665, 0.792, 5.814], [4.728, 1.275, 13.971], [6.419, 0.901, 10.318], [1.586, 2.216, 6.576], [7.476, 4.748, 10.216], [10.079, 0.925, 12.733], [2.336, 8.826, 7.313], [7.877, 0.598, 9.638], [1.841, 3.559, 10.019], [7.77, 0.373, 6.415], [4.191, 5.452, 5.943], [7.633, 8.367, 12.288], [1.474, 7.513, 7.789], [6.009, 2.205, 14.412], [8.383, 5.905, 6.236], [7.542, 0.557, 8.01], [5.347, 9.317, 7.763], [9.937, 8.491, 6.026], [5.214, 8.133, 8.877], [2.143, 9.734, 5.952], [0.279, 3.23, 11.921], [4.595, 10.364, 14.743], [4.196, 7.956, 10.168], [9.546, 2.189, 11.8], [5.153, 6.782, 7.962], [8.458, 3.424, 8.102], [1.111, 5.775, 11.482], [2.932, 2.97, 9.016], [4.67, 1.027, 12.328], [5.375, 6.476, 6.365], [9.362, 1.113, 16.009], [8.534, 5.994, 7.862], [1.755, 9.466, 13.479], [9.028, 3.075, 6.604], [9.447, 9.268, 17.144], [10.034, 4.972, 9.584], [8.937, 9.77, 6.116], [10.272, 8.964, 11.975], [9.098, 7.178, 5.49], [3.725, 9.862, 5.51], [1.899, 6.135, 7.009], [8.961, 1.693, 10.333], [8.52, 4.809, 8.972], [8.852, 8.59, 11.244], [2.922, 4.879, 6.77], [5.168, 9.394, 6.134], [10.449, 7.977, 7.481], [8.969, 10.043, 15.76], [0.84, 8.941, 5.247], [6.644, 8.01, 9.613], [2.896, 4.118, 12.365], [8.275, 3.144, 12.337], [1.564, 4.132, 11.507], [6.382, 10.398, 5.701], [2.355, 1.893, 7.963], [0.183, 9.926, 13.205], [4.069, 2.134, 9.858], [7.748, 5.898, 16.618], [8.192, 1.866, 5.907], [5.196, 1.747, 10.962], [2.261, 3.598, 5.978], [1.328, 7.134, 9.371], [8.988, 4.465, 5.752], [0.181, 6.32, 10.217], [7.087, 4.08, 11.683], [3.826, 2.536, 23.328], [9.176, 7.814, 19.416], [2.537, 4.29, 23.698], [5.169, 7.894, 18.118], [1.16, 4.288, 22.228], [0.038, 9.539, 21.931], [7.818, 6.032, 21.737], [7.812, 9.533, 21.736], [3.966, 0.826, 19.979], [3.822, 9.536, 23.328], [3.944, 6.116, 17.898], [5.291, 6.037, 21.93], [4.976, 7.786, 23.749], [3.907, 4.26, 19.652], [2.564, 9.537, 21.745], [2.694, 6.011, 16.132], [1.316, 6.035, 18.208], [0.14, 4.321, 18.368], [9.242, 4.448, 19.841], [7.782, 7.785, 23.689], [6.641, 0.836, 20.11], [1.487, 4.377, 16.179], [1.159, 7.789, 22.229], [9.056, 0.669, 19.434], [2.531, 0.787, 23.699], [2.682, 9.602, 19.663], [1.382, 7.82, 20.026], [3.828, 6.036, 23.326], [1.831, 0.941, 16.196], [6.411, 4.288, 22.223], [6.534, 9.532, 18.199], [10.223, 7.789, 23.753], [4.978, 4.287, 23.75], [2.534, 7.79, 23.701], [1.396, 4.292, 20.1], [1.541, 7.686, 16.29], [9.071, 9.536, 23.32], [2.568, 6.04, 21.744], [0.04, 2.539, 21.932], [5.287, 9.539, 21.933], [6.663, 2.23, 17.904], [9.073, 2.538, 23.321], [5.332, 0.732, 18.532], [2.689, 2.732, 16.244], [4.974, 0.788, 23.752], [2.783, 2.54, 19.684], [7.781, 0.789, 23.685], [10.221, 0.788, 23.749], [0.302, 7.86, 18.04], [4.154, 4.367, 15.98], [7.784, 4.29, 23.698], [6.67, 7.717, 20.096], [6.404, 0.788, 22.22], [7.814, 2.546, 21.737], [7.977, 9.484, 19.622], [0.043, 6.04, 21.936], [10.225, 4.286, 23.751], [1.436, 0.825, 20.07], [1.157, 0.788, 22.227], [9.072, 6.036, 23.323], [9.303, 2.843, 17.928], [6.671, 6.248, 17.923], [6.407, 7.788, 22.219], [3.908, 7.85, 19.719], [2.786, 6.043, 19.655], [4.62, 7.938, 16.17], [1.378, 9.53, 18.119], [2.566, 2.534, 21.746], [7.966, 6.068, 19.627], [5.288, 2.539, 21.932], [8.044, 2.568, 19.531], [6.714, 4.272, 19.872], [7.394, 10.158, 15.457], [3.032, 6.25, 14.177], [0.16, 0.918, 17.858], [9.866, 9.487, 14.534], [4.777, 7.926, 12.954], [3.498, 2.296, 14.393], [5.31, 4.276, 17.958], [3.99, 9.742, 17.953], [2.789, 7.681, 12.574], [5.756, 3.172, 11.5], [1.475, 2.732, 18.122], [4.489, 4.347, 13.732], [9.166, 5.89, 17.544], [7.557, 2.27, 15.915], [7.302, 4.383, 16.253], [4.034, 2.298, 17.806], [6.154, 8.531, 14.615], [2.786, 9.526, 15.879], [6.054, 7.234, 11.413], [7.521, 7.031, 15.543]]}, "structure_after_r2SCAN": {"cell_angstrom": [10.5, 10.5, 29.0], "elements": "O O O O O O O O Si O Si O O O Si O Si O O Si O Si O O Si Si Si O O O Si O O O Si O Si O O O Si O O O O O O O O Si Si Si Si O Si O O O O Si O O Si O Si O Si O O O Si Si Hf O O Hf Hf O O O O Hf O O O O O Hf O Hf O O O O Hf O O Hf O Hf O Hf O O O O O O Hf O O O O Hf Hf Hf O Hf O O Hf O O O Hf O Hf O O O Hf Hf O O Hf O Hf O O O Hf O Hf O O O Dy O O O Lu O Lu O O Dy O Lu O O Dy Dy Lu O", "tags": "00101010110110110010100000011110010101010110100010100010111100111010101121212222121221211112112121121212221122221211212211212212212211211112121111111111111111111111", "positions_angstrom": [[5.346, 7.885, 5.566], [6.791, 5.822, 5.967], [8.712, 9.864, 10.019], [0.037, 2.566, 6.782], [9.396, 7.279, 10.469], [3.437, 4.273, 8.201], [6.493, 5.385, 12.506], [1.665, 0.792, 5.814], [4.6, 1.669, 13.821], [6.458, 0.939, 10.319], [1.586, 2.216, 6.576], [7.504, 4.817, 10.21], [10.086, 1.036, 12.496], [2.336, 8.826, 7.313], [7.909, 0.695, 9.601], [1.74, 3.495, 9.938], [7.77, 0.373, 6.415], [4.191, 5.452, 5.943], [7.894, 8.58, 12.21], [1.474, 7.513, 7.789], [5.821, 2.704, 14.14], [8.383, 5.905, 6.236], [7.542, 0.557, 8.01], [5.347, 9.317, 7.763], [9.937, 8.491, 6.026], [5.214, 8.133, 8.877], [2.143, 9.734, 5.952], [0.26, 3.378, 11.927], [4.483, 10.907, 14.815], [4.094, 8.063, 10.082], [9.54, 2.346, 11.703], [5.153, 6.782, 7.962], [8.458, 3.424, 8.102], [1.058, 5.806, 11.415], [2.932, 2.97, 9.016], [4.668, 1.136, 12.263], [5.375, 6.476, 6.365], [9.293, 1.572, 15.469], [8.534, 5.994, 7.862], [1.899, 9.878, 13.211], [9.028, 3.075, 6.604], [9.088, 9.801, 16.754], [10.036, 4.999, 9.55], [8.937, 9.77, 6.116], [10.518, 9.074, 11.775], [9.098, 7.178, 5.49], [3.725, 9.862, 5.51], [1.899, 6.135, 7.009], [8.918, 1.875, 10.254], [8.52, 4.809, 8.972], [9.052, 8.735, 11.118], [2.922, 4.879, 6.77], [5.168, 9.394, 6.134], [10.449, 7.977, 7.481], [8.874, 10.51, 15.258], [0.84, 8.941, 5.247], [6.632, 8.061, 9.625], [2.971, 4.241, 12.052], [8.257, 3.224, 12.348], [1.548, 4.213, 11.383], [6.382, 10.398, 5.701], [2.355, 1.893, 7.963], [0.3, 10.139, 12.964], [4.087, 2.142, 9.811], [7.474, 6.389, 16.103], [8.192, 1.866, 5.907], [5.232, 1.822, 10.896], [2.261, 3.598, 5.978], [1.359, 7.171, 9.37], [8.988, 4.465, 5.752], [0.178, 6.354, 10.166], [7.093, 4.152, 11.647], [3.454, 3.036, 22.756], [8.831, 8.285, 18.904], [2.165, 4.789, 23.126], [4.84, 8.333, 17.719], [0.789, 4.788, 21.656], [-0.334, 10.039, 21.359], [7.446, 6.532, 21.165], [7.441, 10.033, 21.164], [3.633, 1.307, 19.413], [3.451, 10.036, 22.756], [3.659, 6.568, 17.449], [4.92, 6.537, 21.358], [4.605, 8.286, 23.177], [3.567, 4.727, 19.165], [2.193, 10.037, 21.173], [2.606, 6.545, 15.507], [0.939, 6.508, 17.763], [-0.192, 4.822, 17.833], [8.896, 4.916, 19.295], [7.411, 8.285, 23.117], [6.282, 1.3, 19.521], [1.303, 4.946, 15.596], [0.788, 8.289, 21.657], [8.72, 1.192, 18.919], [2.16, 1.287, 23.127], [2.355, 10.084, 19.119], [1.008, 8.355, 19.471], [3.456, 6.536, 22.754], [1.57, 1.442, 15.765], [6.04, 4.788, 21.651], [6.233, 10.003, 17.551], [9.851, 8.289, 23.181], [4.607, 4.787, 23.178], [2.163, 8.289, 23.129], [1.041, 4.755, 19.566], [1.307, 8.073, 15.824], [8.699, 10.036, 22.748], [2.196, 6.54, 21.172], [-0.331, 3.039, 21.36], [4.915, 10.039, 21.361], [6.374, 2.712, 17.354], [8.701, 3.038, 22.749], [5.0, 1.208, 17.937], [2.381, 3.247, 15.75], [4.602, 1.288, 23.18], [2.464, 3.022, 19.133], [7.409, 1.289, 23.113], [9.85, 1.288, 23.177], [0.004, 8.324, 17.525], [3.938, 4.824, 15.549], [7.412, 4.79, 23.126], [6.292, 8.226, 19.496], [6.032, 1.288, 21.648], [7.443, 3.046, 21.165], [7.663, 9.982, 18.987], [-0.328, 6.54, 21.364], [9.854, 4.786, 23.179], [1.09, 1.316, 19.494], [0.786, 1.288, 21.655], [8.701, 6.536, 22.751], [8.963, 3.331, 17.344], [6.383, 6.711, 17.389], [6.035, 8.288, 21.647], [3.54, 8.305, 19.266], [2.44, 6.49, 19.119], [4.257, 8.295, 15.734], [1.1, 9.999, 17.529], [2.194, 3.034, 21.174], [7.658, 6.558, 19.084], [4.917, 3.039, 21.36], [7.705, 3.047, 18.974], [6.37, 4.763, 19.342], [7.369, 10.689, 14.769], [3.086, 6.642, 13.592], [-0.094, 1.411, 17.389], [10.002, 9.773, 14.335], [4.936, 8.418, 12.669], [3.331, 2.662, 14.047], [5.012, 4.727, 17.48], [3.701, 10.144, 17.504], [3.004, 8.146, 12.009], [5.767, 3.28, 11.371], [1.153, 3.271, 17.575], [4.483, 4.656, 13.425], [8.882, 6.387, 17.021], [7.511, 2.803, 15.459], [7.054, 4.892, 15.699], [3.726, 2.798, 17.316], [5.913, 9.11, 14.448], [2.458, 9.988, 15.49], [6.35, 7.395, 11.514], [7.302, 7.552, 15.062]]}, "notes_on_the_results": {"known_limit": "Where our DFT code holds a lanthanide's 4f shell in the core, it uses pslibrary's PAW files with an added f projector. That projector was set by agreement with VASP, so a repeat in VASP isn't wholly independent. "}, "run_times": ["melt and quench of 2 cells with the learned potential PET-MAD, 64 runs (164 atoms): 3,044 to 5,144 s each on 4 vCPUs (AMD EPYC).", "r²SCAN relaxation in our DFT code, 128 runs (164 atoms): 127 to 1,263 s each on 16 vCPUs (AMD EPYC, Intel Xeon).", "HSE06 single point in our DFT code, 4 runs (164 atoms): 567 to 900 s each on 16 vCPUs (AMD EPYC)."]}